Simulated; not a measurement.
{"material": "amorphous SiO₂/largely crystalline HfO₂ with an oxide layer of 75% Tc and 25% Ba", "family": "dipole layers between amorphous silica and largely crystalline hafnia", "design": {"dopant": "Tc", "codopant": "Ba", "share": 25}, "added_cations_1e14_per_cm2": {"Ba": 1.81, "Tc": 5.44}, "method": "Learned potentials made this structure. NEP89 quenched the two films, and PET-MAD relaxed them, and then, with every mass set to 25 u, melted the middle of the stack at 5000 K, held it at 3200 K for 4.5 ps, cooled it to 1400 K in 9 ps and then to 100 K, and relaxed it. r²SCAN at 500 eV (PAW, Γ point, dipole correction) then relaxed it for up to 12 steps, towards 0.12 eV/Å. Atoms tagged 0 stayed where the potentials put them, and those tagged 2 moved as one body. The undoped stacks' and crystalline oxides' values were calculated beforehand in the DFT code, with the same PAW files. A threshold shift is the vacuum step of a blank, which is the same stack with a layer of HfO₂, less this stack's. In trials with Tc alone, no chain of bonds joined the silica to the hafnia in 8 of 11 cells. The shift of such a cell is that of two separate faces with the oxide between them, and not of a bonded gate stack.", "check_against_measurements": "This method missed its check: for six elements, differences between mean shifts were 0.32 V off, where 0.25 was allowed and predicting no change gives 0.44. That supports a large change's direction, and not its size. The other quantities are unchecked. No measured shift was compared for Ba. No measured shift was compared for Tc.", "limits": "There is no silicon channel, gate metal or fixed charge, and the layer was put at the interface by hand. The potentials have no explicit long-range electrostatics. PET-MAD's energies favour large dipoles more than r²SCAN's do, so it probably exaggerates differences between layers. The slab's free faces can set its gap. The melt's height is fixed by an assumed volume for each oxide, which the added thickness mostly repeats.", "note": "This is one small glass. Its step scatters from glass to glass by 0.6 to 1.2 V, depending on the layer, so only the mean of many is a prediction. A state's shares are as the DFT code divides it among the atoms, and another division would give other shares.", "zero_of_the_shifts": "The blank only adds HfO₂ to HfO₂, which should shift nothing, yet its vacuum step lies 0.26 ± 0.05 V from that of the stack with no layer, for an unknown cause. So the zero of these shifts is unsure by about that much, and those from the blank were mostly more negative than the measured ones.", "r2SCAN": {"vacuum_step_hafnia_less_silica_eV": -0.323, "slab_gap_eV": 1.164, "highest_filled_state_shares": {"O": 0.95, "Si": 0.0, "Hf": 0.05, "Tc": 0.0, "Ba": 0.0}, "lowest_empty_state_shares": {"O": 0.5, "Si": 0.01, "Hf": 0.0, "Tc": 0.49, "Ba": 0.0}, "threshold_shift_V": -0.78, "largest_force_left_eV_per_angstrom": 0.598, "dopants": {"Ba": {"effective_coordination_number": 5.98, "oxygen_bond_angstrom": 2.751, "share_of_its_oxygens_on_Si": 0.08, "share_of_its_oxygens_on_Hf": 0.62}, "Tc": {"effective_coordination_number": 3.96, "oxygen_bond_angstrom": 1.72, "share_of_its_oxygens_on_Si": 0.08, "share_of_its_oxygens_on_Hf": 0.36}}, "Si_O_Si_bridges": 45, "oxygens_on_one_Si": 6, "O_O_bonds": 0}, "structure_from_the_learned_potentials": {"cell_angstrom": [10.5, 10.5, 31.0], "elements": "O Si O Si O O Si Si O Si O Si O O O O Si O O O O Si Si O O O Si O O O O O Si O O O O Si O O O O Si O O Si Si Si O O O Si O O Si O O O O O O Si Si O O O O O Si Si Si Si O O O O O Hf O Hf O Hf O O O O Hf O O O Hf O O O Hf Hf O O O O O Hf O O O Hf O O O O O Hf Hf Hf Hf Hf Hf O O Hf O O O O Hf Hf O Hf O O Hf O Hf O O O O Hf Hf Hf O O O O O O O O Tc O O O O Tc O O O O Ba O O O O O Tc O O O O Tc Tc O Tc Ba O", "tags": "1100011110000011101010000110011010101000100101000000110010011111111111001212111211112212122112111112212212221221121221222122121222221111221212111111111111111111111111111111111", "positions_angstrom": [[2.198, 0.251, 13.075], [6.126, 2.743, 10.792], [5.775, 4.204, 5.269], [0.482, 7.724, 5.913], [7.397, 4.171, 7.279], [2.438, 3.631, 9.632], [6.932, 0.129, 11.067], [4.891, 9.057, 12.154], [6.809, 3.365, 12.163], [7.151, 4.893, 5.833], [1.87, 5.605, 8.148], [2.647, 4.184, 8.158], [4.549, 8.046, 6.171], [10.038, 4.964, 7.144], [6.953, 2.645, 9.394], [7.467, 5.24, 9.921], [6.436, 6.442, 9.509], [0.224, 9.252, 5.368], [7.462, 7.719, 9.526], [6.677, 8.81, 7.284], [5.752, 1.226, 11.216], [1.114, 0.074, 5.821], [10.056, 5.0, 5.513], [2.691, 8.866, 8.074], [0.391, 0.531, 7.189], [6.767, 6.399, 15.421], [3.26, 3.663, 10.995], [0.072, 7.45, 7.488], [1.223, 1.496, 5.04], [10.089, 5.738, 9.609], [0.337, 1.495, 11.741], [8.544, 4.627, 5.009], [2.892, 9.057, 9.784], [0.797, 4.043, 5.033], [2.801, 2.286, 11.709], [3.434, 2.932, 5.324], [6.953, 10.273, 9.5], [5.918, 7.465, 6.802], [4.088, 4.281, 7.423], [10.306, 6.548, 5.031], [4.276, 7.566, 12.483], [8.363, 1.619, 7.374], [0.286, 5.98, 8.169], [9.275, 3.402, 10.734], [2.669, 10.062, 5.874], [6.098, 3.309, 13.633], [9.507, 0.617, 7.997], [7.537, 9.067, 8.629], [5.611, 6.534, 8.094], [2.092, 7.518, 5.861], [8.942, 9.605, 8.101], [4.738, 3.371, 6.227], [8.312, 0.896, 11.486], [9.883, 1.238, 9.411], [7.131, 2.637, 7.764], [1.788, 3.089, 7.286], [5.198, 4.791, 13.678], [5.706, 2.26, 6.997], [6.842, 6.506, 5.865], [4.8, 3.583, 10.543], [4.297, 9.404, 10.626], [9.535, 1.793, 10.859], [3.762, 6.625, 11.242], [5.198, 6.373, 10.525], [3.107, 5.175, 11.643], [2.682, 7.508, 10.351], [6.517, 9.307, 11.922], [1.978, 10.319, 10.385], [1.842, 0.915, 11.66], [8.966, 4.978, 10.511], [1.808, 2.898, 5.649], [3.081, 8.616, 6.508], [4.237, 4.948, 20.171], [2.056, 9.008, 25.988], [9.163, 6.62, 20.067], [5.556, 9.006, 25.983], [5.402, 10.47, 22.208], [0.211, 6.459, 21.824], [7.062, 0.096, 20.055], [3.807, 2.608, 25.55], [2.004, 0.037, 22.26], [4.378, 0.811, 17.866], [6.659, 8.074, 20.971], [0.292, 3.072, 16.54], [3.809, 4.078, 24.159], [7.308, 4.077, 24.168], [5.351, 9.294, 20.243], [2.065, 6.565, 25.932], [1.097, 7.98, 20.865], [0.306, 4.081, 24.171], [7.306, 2.604, 25.554], [8.63, 9.828, 17.718], [2.647, 2.216, 17.854], [9.056, 6.564, 25.939], [5.868, 3.794, 20.061], [8.69, 1.01, 19.204], [5.716, 5.581, 22.371], [3.948, 0.443, 19.96], [2.63, 2.709, 15.091], [2.06, 3.756, 25.979], [7.31, 1.351, 23.968], [3.938, 6.185, 21.714], [3.815, 6.606, 23.973], [0.299, 1.355, 23.973], [9.009, 8.968, 15.15], [5.559, 5.195, 24.456], [0.304, 9.326, 24.174], [7.309, 6.604, 23.977], [8.4, 1.98, 17.522], [3.805, 9.326, 24.167], [9.054, 3.755, 25.987], [7.157, 1.178, 21.823], [6.799, 2.814, 16.881], [3.808, 7.857, 25.56], [0.116, 9.615, 21.624], [0.306, 7.859, 25.567], [9.056, 5.196, 24.463], [0.78, 4.992, 20.165], [5.558, 1.312, 25.919], [7.307, 7.856, 25.564], [3.805, 1.351, 23.968], [8.918, 0.198, 22.32], [7.309, 9.323, 24.169], [5.558, 6.562, 25.933], [3.682, 1.18, 21.78], [0.305, 2.608, 25.558], [3.954, 7.829, 20.63], [5.557, 10.44, 24.45], [0.308, 6.607, 23.982], [9.054, 9.007, 25.991], [2.055, 10.443, 24.456], [5.554, 3.754, 25.98], [7.61, 6.674, 21.878], [0.315, 0.286, 16.215], [7.88, 2.457, 20.469], [9.116, 5.327, 22.393], [2.055, 1.316, 25.924], [9.055, 10.444, 24.457], [3.61, 0.844, 14.333], [2.06, 5.197, 24.457], [2.422, 2.696, 20.981], [9.053, 1.313, 25.93], [5.874, 1.092, 16.501], [5.434, 2.533, 18.524], [2.077, 5.575, 22.325], [10.214, 10.434, 19.916], [7.056, 3.408, 14.918], [5.108, 9.427, 18.236], [5.266, 5.631, 15.272], [4.689, 9.837, 13.558], [7.56, 7.186, 17.889], [0.686, 4.341, 13.405], [0.414, 8.17, 17.092], [10.273, 5.756, 13.382], [4.997, 2.175, 13.783], [10.324, 2.971, 21.85], [9.463, 5.903, 14.846], [9.585, 5.302, 17.853], [6.319, 9.101, 15.917], [5.053, 4.474, 16.516], [9.364, 7.998, 22.18], [4.132, 6.868, 15.495], [7.114, 4.443, 18.202], [0.082, 2.467, 19.255], [8.249, 5.867, 18.715], [7.209, 5.332, 20.335], [2.277, 4.88, 16.943], [0.807, 7.069, 13.189], [5.394, 2.482, 21.55], [0.817, 3.282, 20.564], [1.949, 3.23, 16.605], [3.46, 0.172, 16.17], [9.878, 9.433, 16.547], [2.238, 7.096, 18.637], [9.047, 5.678, 11.994]]}, "structure_after_r2SCAN": {"cell_angstrom": [10.5, 10.5, 31.0], "elements": "O Si O Si O O Si Si O Si O Si O O O O Si O O O O Si Si O O O Si O O O O O Si O O O O Si O O O O Si O O Si Si Si O O O Si O O Si O O O O O O Si Si O O O O O Si Si Si Si O O O O O Hf O Hf O Hf O O O O Hf O O O Hf O O O Hf Hf O O O O O Hf O O O Hf O O O O O Hf Hf Hf Hf Hf Hf O O Hf O O O O Hf Hf O Hf O O Hf O Hf O O O O Hf Hf Hf O O O O O O O O Tc O O O O Tc O O O O Ba O O O O O Tc O O O O Tc Tc O Tc Ba O", "tags": "1100011110000011101010000110011010101000100101000000110010011111111111001212111211112212122112111112212212221221121221222122121222221111221212111111111111111111111111111111111", "positions_angstrom": [[2.181, 0.26, 13.038], [6.13, 2.768, 10.758], [5.775, 4.204, 5.269], [0.482, 7.724, 5.913], [7.397, 4.171, 7.279], [2.443, 3.616, 9.628], [6.951, 0.159, 11.047], [4.914, 9.105, 12.108], [6.888, 3.449, 12.035], [7.151, 4.893, 5.833], [1.87, 5.605, 8.148], [2.647, 4.184, 8.158], [4.549, 8.046, 6.171], [10.038, 4.964, 7.144], [6.962, 2.652, 9.374], [7.468, 5.245, 9.876], [6.434, 6.446, 9.505], [0.224, 9.252, 5.368], [7.455, 7.727, 9.529], [6.677, 8.81, 7.284], [5.769, 1.251, 11.189], [1.114, 0.074, 5.821], [10.056, 5.0, 5.513], [2.691, 8.866, 8.074], [0.391, 0.531, 7.189], [6.083, 7.122, 14.987], [3.263, 3.687, 10.994], [0.072, 7.45, 7.488], [1.223, 1.496, 5.04], [10.091, 5.76, 9.609], [0.353, 1.551, 11.712], [8.544, 4.627, 5.009], [2.898, 9.082, 9.767], [0.797, 4.043, 5.033], [2.824, 2.307, 11.734], [3.434, 2.932, 5.324], [6.966, 10.294, 9.482], [5.918, 7.465, 6.802], [4.088, 4.281, 7.423], [10.306, 6.548, 5.031], [4.302, 7.607, 12.454], [8.363, 1.619, 7.374], [0.286, 5.98, 8.169], [9.299, 3.435, 10.706], [2.669, 10.062, 5.874], [6.154, 3.502, 13.495], [9.507, 0.617, 7.997], [7.537, 9.067, 8.629], [5.611, 6.534, 8.094], [2.092, 7.518, 5.861], [8.942, 9.605, 8.101], [4.738, 3.371, 6.227], [8.326, 0.927, 11.475], [9.885, 1.244, 9.404], [7.131, 2.637, 7.764], [1.788, 3.089, 7.286], [5.171, 4.913, 13.386], [5.706, 2.26, 6.997], [6.842, 6.506, 5.865], [4.796, 3.601, 10.526], [4.322, 9.417, 10.572], [9.543, 1.828, 10.842], [3.762, 6.656, 11.221], [5.196, 6.379, 10.517], [3.082, 5.212, 11.607], [2.68, 7.544, 10.349], [6.549, 9.321, 11.881], [1.997, 10.353, 10.353], [1.839, 0.933, 11.636], [8.955, 5.001, 10.496], [1.808, 2.898, 5.649], [3.081, 8.616, 6.508], [4.382, 5.537, 19.809], [2.324, 9.475, 25.653], [9.408, 7.029, 19.629], [5.824, 9.473, 25.648], [5.682, 10.924, 21.882], [0.479, 6.902, 21.499], [7.349, 0.556, 19.74], [4.075, 3.076, 25.215], [2.273, 0.502, 21.936], [4.543, 1.167, 17.621], [6.971, 8.425, 20.476], [0.331, 3.14, 16.167], [4.077, 4.545, 23.824], [7.576, 4.544, 23.833], [5.657, 9.743, 19.965], [2.333, 7.032, 25.597], [1.365, 8.408, 20.538], [0.574, 4.548, 23.836], [7.573, 3.071, 25.219], [9.025, 10.228, 17.366], [2.697, 2.426, 17.57], [9.323, 7.031, 25.604], [5.951, 4.338, 19.726], [8.997, 1.447, 18.923], [5.96, 6.037, 22.019], [4.186, 0.844, 19.674], [2.758, 2.987, 14.85], [2.328, 4.224, 25.644], [7.578, 1.819, 23.633], [4.176, 6.714, 21.453], [4.082, 7.073, 23.638], [0.566, 1.822, 23.638], [9.381, 9.294, 14.829], [5.827, 5.662, 24.121], [0.572, 9.794, 23.839], [7.577, 7.072, 23.642], [8.522, 2.389, 17.268], [4.073, 9.793, 23.832], [9.322, 4.222, 25.652], [7.443, 1.67, 21.494], [6.909, 3.221, 16.685], [4.075, 8.324, 25.225], [0.389, 10.06, 21.299], [0.574, 8.327, 25.232], [9.324, 5.663, 24.128], [1.056, 5.45, 19.846], [5.825, 1.779, 25.585], [7.574, 8.324, 25.229], [4.073, 1.818, 23.633], [9.193, 0.634, 21.978], [7.576, 9.791, 23.834], [5.826, 7.029, 25.598], [3.946, 1.631, 21.461], [0.572, 3.075, 25.223], [4.207, 8.364, 20.423], [5.825, 10.907, 24.116], [0.576, 7.074, 23.647], [9.322, 9.474, 25.657], [2.322, 10.91, 24.121], [5.822, 4.221, 25.645], [7.872, 7.106, 21.549], [0.795, 0.503, 15.879], [8.295, 2.866, 20.187], [9.376, 5.773, 22.035], [2.322, 1.783, 25.589], [9.322, 10.911, 24.122], [3.65, 1.036, 14.157], [2.327, 5.664, 24.122], [2.713, 3.152, 20.618], [9.32, 1.78, 25.596], [6.017, 1.488, 16.277], [5.496, 2.976, 18.264], [2.34, 6.031, 22.004], [10.553, 10.872, 19.585], [7.138, 3.75, 14.72], [5.355, 9.812, 17.97], [4.849, 5.955, 14.831], [4.71, 9.97, 13.443], [7.856, 7.49, 17.407], [0.546, 4.6, 13.636], [0.678, 8.403, 16.825], [10.142, 5.995, 13.388], [5.117, 2.318, 13.662], [10.621, 3.449, 21.532], [9.251, 6.349, 14.765], [9.643, 5.37, 17.582], [6.754, 9.582, 15.76], [4.952, 4.89, 16.154], [9.607, 8.424, 21.811], [3.343, 6.708, 14.928], [7.06, 4.927, 17.893], [0.358, 2.916, 18.926], [8.437, 6.216, 18.384], [7.472, 5.708, 20.022], [2.16, 5.069, 16.778], [0.693, 7.266, 13.054], [5.664, 2.952, 21.191], [1.095, 3.736, 20.232], [1.958, 3.427, 16.343], [3.604, 0.428, 15.98], [10.259, 9.727, 16.227], [2.594, 7.459, 18.393], [8.992, 5.738, 11.963]]}, "run_times": ["melt and quench of 2 cells with the learned potential PET-MAD, 64 runs (175 atoms): 2,248 to 10,662 s each on 4 vCPUs (AMD EPYC, Intel Xeon).", "r²SCAN relaxation, 127 runs (175 atoms): 218 to 2,602 s each on 16 vCPUs (AMD EPYC, Intel Xeon).", "HSE06 single point, 2 runs (175 atoms): 895 to 1,028 s each on 16 vCPUs (AMD EPYC)."]}